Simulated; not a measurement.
{"formula": "CuCrP2Se6", "space_group": "C2", "property": "electronic permittivity and Born charges", "method": {"name": "HSE06 perturbation theory, with the ions held, on the structure from r²SCAN+rVV10, in its magnetic order", "program": "dft", "known_error": "In our tests of HSE06 on 15 magnetic insulators, beside four in which it gave no value or didn't finish, the electronic permittivity was typically 6% from the measured one, and no crystal's mean error was much over 10%, except in two compounds of Eu, whose values were 20 and 51% too high, but no tested crystal was made of layers or chains."}, "notes": ["The indices and the reflectance, at normal incidence, hold well below the gap and above the vibrations, and the polarisability is by Clausius and Mossotti's relation. A single permittivity is a mean over directions, and the single index and the reflectance follow from the mean electronic permittivity. The principal indices are listed lowest first, and the birefringence is their spread.", "Tensors have x along a and y in the plane of a and b, and a Born tensor is that of the atom at its site's listed position, with a row for each direction of the field. An element's sites are numbered in the structure's order.", "The structure's stability wasn't tested in HSE06.", "The remaining notes are on the crystal's structure and ground state.", "Without a U, the gap in r²SCAN+rVV10 of a compound with moments on an open d shell can be several times too narrow.", "r²SCAN+rVV10 can choose the wrong magnetic order, or give one to a crystal that really has none."], "caution": "Some of these results are doubtful; see the notes after them.", "structure": {"cell": {"a": 6.205, "b": 10.751, "c": 6.946, "beta": 106.89}, "sites": [["Cu", "2a", 0, 0, 0], ["Cr", "2a", 0, 0.6597, 0], ["P", "4c", 0.0536, 0.3269, 0.1654], ["Se", "4c", 0.2347, 0.8205, 0.2441], ["Se", "4c", 0.2422, 0.502, 0.246], ["Se", "4c", 0.2383, 0.658, 0.7549]], "relaxed_in": "r²SCAN+rVV10", "starting_structure": "a calculated one from the Materials Project"}, "values": {"electronic_permittivity": 8.7, "refractive_index": 2.95, "principal_refractive_indices": [2.298, 3.219, 3.233], "birefringence": 0.935, "reflectance_below_the_gap": 0.244, "electronic_polarisability_Å3_per_formula_unit": 38.1, "electronic_permittivity_tensor": [[10.5, 0, -0.07], [0, 10.4, 0], [-0.07, 0, 5.28]], "born_charges_e": [{"site": "Cu", "mean": 1.38, "tensor": [[1.71, 0, 0.01], [0, 1.75, 0], [0.01, 0, 0.69]]}, {"site": "Cr", "mean": 1.53, "tensor": [[1.87, 0, 0.02], [0, 1.82, 0], [0.01, 0, 0.89]]}, {"site": "P", "mean": 1.67, "tensor": [[2.33, -0.46, -0.01], [0.45, 2.33, -0.01], [-0.04, 0.01, 0.36]]}, {"site": "Se1", "mean": -1.06, "tensor": [[-1.35, -0.35, -0.27], [-0.33, -1.39, -0.46], [-0.05, -0.15, -0.45]]}, {"site": "Se2", "mean": -1.05, "tensor": [[-1.08, 0.17, -0.27], [0.22, -1.66, 0.45], [-0.08, 0.14, -0.4]]}, {"site": "Se3", "mean": -1.02, "tensor": [[-1.68, -0.15, 0.53], [-0.14, -1.07, 0.03], [0.16, 0.02, -0.3]]}]}, "ground_state": {"method": "r²SCAN+rVV10", "program": "dft", "energy_above_hull_meV_per_atom": 0, "magnetic_order": "ferromagnetic", "kind_of_order_is_decided_in_this_method": false}, "notes_on_the_results": {"notes": ["Those differ slightly, which adds to the error of any difference between the runs, and can by itself fail a check.", "The field's first k-mesh was too coarse, so HSE06's response is from a finer one.", "Light that passes straight through the layers has indices of 3.219 and 3.233, which differ by 0.014.", "Where the gap without exact exchange is narrow or closed, as it is here, HSE06's electronic permittivity can be far off.", "The remaining notes are on the crystal's structure and ground state.", "The magnetic order is undecided, since the lowest states are too close to rank with confidence.", "The gap depends on the order: in r²SCAN+rVV10 and on the same k-points, another state, with opposed spins and no net moment, has a gap that is 0.18 eV wider."]}, "run_times": {"this_property": ["HSE06 single point (10 atoms, 36 k-points, spin-polarised): 52 s on 16 vCPUs (AMD EPYC).", "HSE06 DFPT permittivity and Born charges with their ground state (10 atoms, 36 k-points, spin-polarised): 30 min on 32 vCPUs (AMD EPYC).", "PBEsol+U single point, 13 runs (10 atoms, spin-polarised): from 9 s (3×3×3 k-mesh, light settings) to 41 s (180 k-points) on 4 vCPUs (AMD EPYC), summing to 4.2 min.", "PBEsol+U search for the lowest filling of the orbitals, 2 runs (10 atoms, 18 k-points, spin-polarised, light settings): 12 to 14 s each on 4 vCPUs (AMD EPYC).", "PBEsol+U single point with band energies, 3 runs (10 atoms, 180 k-points, spin-polarised): from 21 s (bands at 68 k-points) to 1.8 min (bands at 199 k-points) on 16 vCPUs (AMD EPYC), summing to 2.5 min.", "HSE06 DFPT permittivity and Born charges with their ground state (10 atoms, 180 k-points, further k-points of its own for the field's response, spin-polarised): 28 min on 32 vCPUs (AMD EPYC).", "Together these used 32 vCPU-hours."]}}